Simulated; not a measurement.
{"formula": "Mg3In7", "space_group": "C2/m", "property": "plasma frequency and Fermi velocity", "method": {"name": "r²SCAN", "program": "The DFT code and BoltzTraP2 26.3.1", "known_error": "In our tests on 28 metals, its plasma frequencies missed the measured ones by 13% in the median and were mostly too high, most of all in the magnets Fe and FeSn, at 1.7 and 2.6 times the measured."}, "notes": ["BoltzTraP2 interpolated the bands from 14672 irreducible k-points. The sums over the Fermi surface are at 300 K, without spin–orbit coupling. The plasma frequency is Drude's, unscreened. All electrons are taken to have one mean free path λ, which isn't calculated. Correlations that make electrons heavier are left out."], "structure": {"cell": {"a": 16.612, "b": 4.594, "c": 6.44, "beta": 102.64}, "sites": [["Mg", "2a", 0, 0, 0], ["Mg", "4i", 0.197, 0, 0.6026], ["In", "2c", 0, 0, 0.5], ["In", "4i", 0.2029, 0, 0.11], ["In", "4i", 0.3944, 0, 0.6954], ["In", "4i", 0.4035, 0, 0.1958]], "relaxed_in": "r²SCAN", "starting_structure": "a calculated one from the Alexandria database"}, "values": {"plasma_frequency_eV": 7.55, "rms_fermi_velocity_1e5_m_per_s": 11.6, "resistivity_times_mean_free_path_1e-16_ohm_m2": 10.5, "lowest_plasma_frequency_eV": 7.11, "highest_plasma_frequency_eV": 7.82, "resistivity_times_mean_free_path_along_best_axis_1e-16_ohm_m2": 9.77, "resistivity_times_mean_free_path_along_worst_axis_1e-16_ohm_m2": 11.8}, "ground_state": {"method": "r²SCAN", "program": "dft", "energy_above_hull_meV_per_atom": 18, "magnetic_order": "none"}, "notes_on_the_results": {"notes": ["The plasma frequency is 7.82 eV along b, 7.71 at 19° from c and 7.11 at 19° from the normal to the bc plane, with a root mean square of 7.55. On their own k-mesh, these sums have 0.39 states per eV and atom at the Fermi level.", "The resistivity times λ is 9.77 × 10⁻¹⁶ Ω m² along b, 10.2 at 26° from c and 11.8 at 16° from [101], with a harmonic mean of 10.5."]}, "run_times": {"this_property": ["r²SCAN single point with band energies, 19 runs (10 atoms, 200 k-points): from 9 s (bands at 95 k-points) to 61 s (bands at 2,096 k-points) on 16 vCPUs (AMD EPYC), summing to 11 min.", "BoltzTraP2, band interpolation and Boltzmann transport, 4 runs (10 atoms): from 15 s (8 bands, 95 irreducible k-points) to 22 s (8 bands, 1,897 irreducible k-points) on 4 vCPUs (AMD EPYC), summing to 72 s.", "BoltzTraP2, band interpolation and Boltzmann transport, 2 runs (10 atoms, 8 bands): 71 s (5,441 irreducible k-points) and 13 min (14,672 irreducible k-points) on 32 vCPUs.", "Together these used 11 vCPU-hours."]}}